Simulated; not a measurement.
{"series": "the passivants of one O vacancy (at O204, a vacancy of O) in a stack of amorphous SiO₂ on amorphous InGaZnO₄, by the passivant", "what_changes": "the passivant", "about": "These values are gathered from the members' own records, and the series may have further members that aren't given here. A pair of members is compared in the methods that have both. The methods disagree on it if two put it in opposite orders, each by more than any stated margin, and it's otherwise too close to tell if one is within that margin. Signs are counted likewise. A percentage is null where the mean size is within the margin. Agreement between methods doesn't show that they're right.", "quantities": [{"quantity": "the binding energy against the free atoms or radicals, in eV, with the Fermi level at mid-gap in amorphous InGaZnO₄"}, {"quantity": "the energy that passivation takes up, in eV, with atoms exchanged with their elements and the Fermi level at mid-gap in amorphous InGaZnO₄"}, {"quantity": "the level +3/+2 with the passivant, in eV over the valence edge of amorphous InGaZnO₄", "methods_and_checks": ["Plane-wave PAW DFT, with waves that fade out about a cutoff of 510 eV and end at 561, the one k-point (¼, ¼, ¼) and 0.01 eV of Gaussian smearing. The meta-GGA r²SCAN and the screened hybrid HSE06 each relaxed all the atoms, at a fixed lattice. The learned potential PET-MAD proposed the forms. Each defect is in its lowest held charge, and a group such as OH is whole unless a note says otherwise. A layer's band edges are calculated apart, in the same functional on a k-mesh, and lined up by the potential at its inner atoms. They are the bulk material's, and lack a thin layer's confinement, though a monolayer's are those of the lone sheet. A crystal's have r²SCAN's shift from spin–orbit coupling, which nothing else has, and a glass's lie in the tails of its bands. Against 10 measured activation energies of H₂'s reaction with dangling bonds and of the H's loss, with zero-point terms, HSE06 was 0.35 eV off on average (16% of their size). That missed our marks, but beat predicting no change between like cases. The others' mean misses were: HISS 0.36 eV (17%), r²SCAN 0.39 eV (18%). At the Si and Ge of a channel, its barriers counted from H₂ in the gas were on average 0.33 eV too low (21%), and its energies to free an H atom 0.48 eV too high (18%). Some of the measured barriers count from H₂ dissolved in the oxide, which could move that first error by 0.1 eV (6%) either way. Those are all in Si, SiGe, SiC or SiO₂, and no other material's, passivant's or step's energy was checked. r²SCAN's anharmonic X–H stretches were on average 2.6% from 12 measured ones, some of them on free surfaces. That failed our check, as it did no better between like cases than predicting no change. Against 10 measured levels of dangling bonds at Si and SiC under SiO₂, HSE06 was 0.58 eV off on average (28% of the gap). That failed our check, as it did no better between like cases than predicting no change. On Si its +1/0 levels were on average 0.31 eV too low (28%), and its 0/−1 levels 0.13 eV too high (12%). On SiC those of a C adatom over a second-layer C, which may not be the measured centre, were 2.01 eV too high (62%). Against 46 measured levels of main-group defects in bulk crystals, placed in the middle of such stacks' channels, HSE06 gave a value for 43, and was 0.13 eV off on average (7% of the gap). That missed our marks, but beat predicting no change between like cases. Against 24 measured levels of transition metals placed likewise, HSE06 was 0.18 eV off on average (13% of the gap). That passed our check. Against 9 measured levels in insulators, which are less surely assigned, HSE06 gave a value for 7, and was 0.54 eV off on average (8% of the insulator's calculated gap), mostly too low. That missed our marks, but beat predicting no change between like cases. Against 36 measured valence offsets at insulators, HSE06 was 0.73 eV off on average (36% of their size), mostly too low. That missed our marks, but beat predicting no change between like cases. HSE06's isotropic hyperfine couplings were a median of 22% from 9 measured ones. That missed our marks, but beat predicting no change between like cases. For amorphous SiO₂ on amorphous InGaZnO₄, the HSE06 barrier for holes from amorphous InGaZnO₄ into amorphous SiO₂, as a mean over its interfaces, is 0.81 eV (51%) under one laboratory's measurement."], "members": [{"member": "H", "note": "In HSE06 these two charges are never the lowest together. In HSE06's charge +3 the passivant has left the vacancy's neighbours, and bonds only to O81. That charge's energies and levels are those of the open vacancy with the passivant beside it. In HSE06's charge +2 the passivant has left the vacancy's neighbours, and bonds only to O81. That charge's energies and levels are those of the open vacancy with the passivant beside it.", "HSE06": 2.18, "HISS": 2.65, "TASK": 1.39, "r²SCAN": 1.31}, {"member": "N", "note": "In HSE06 these two charges are never the lowest together. In HSE06's charge +5 the passivant has left the vacancy's neighbours, and bonds only to O201 and O75. The vacancy has itself moved or spread, so that charge's energies and levels include a rearrangement, which the bare defect's may lack. With the passivant: In HSE06's charge +4 every held start rebonded, so that the defect left the site at which it was made, or spread into the glass. A level to a charge that stayed includes that rearrangement, which needn't be undone when the carrier returns. With the passivant: In HSE06 these atoms have left their sites in the clean stack, by up to 3.7 Å: in charge +5, Zn58 and O201; in charge +3, O201. The energies and levels of such a charge include that rearrangement. With the passivant: In HSE06's charge +5 the stack has rebonded well beyond the defect, and an atom over 5 Å away has moved by over 1 Å. Its energy and levels include that rearrangement. With the passivant: In HSE06 the far atoms' potential fits the model of charge +5 and +4 poorly, so its correction is less sure."}]}, {"quantity": "the level +2/+1 with the passivant, in eV over the valence edge of amorphous InGaZnO₄", "methods_and_checks": ["Plane-wave PAW DFT, with waves that fade out about a cutoff of 510 eV and end at 561, the one k-point (¼, ¼, ¼) and 0.01 eV of Gaussian smearing. The meta-GGA r²SCAN and the screened hybrid HSE06 each relaxed all the atoms, at a fixed lattice. The learned potential PET-MAD proposed the forms. Each defect is in its lowest held charge, and a group such as OH is whole unless a note says otherwise. A layer's band edges are calculated apart, in the same functional on a k-mesh, and lined up by the potential at its inner atoms. They are the bulk material's, and lack a thin layer's confinement, though a monolayer's are those of the lone sheet. A crystal's have r²SCAN's shift from spin–orbit coupling, which nothing else has, and a glass's lie in the tails of its bands. Against 10 measured activation energies of H₂'s reaction with dangling bonds and of the H's loss, with zero-point terms, HSE06 was 0.35 eV off on average (16% of their size). That missed our marks, but beat predicting no change between like cases. The others' mean misses were: HISS 0.36 eV (17%), r²SCAN 0.39 eV (18%). At the Si and Ge of a channel, its barriers counted from H₂ in the gas were on average 0.33 eV too low (21%), and its energies to free an H atom 0.48 eV too high (18%). Some of the measured barriers count from H₂ dissolved in the oxide, which could move that first error by 0.1 eV (6%) either way. Those are all in Si, SiGe, SiC or SiO₂, and no other material's, passivant's or step's energy was checked. r²SCAN's anharmonic X–H stretches were on average 2.6% from 12 measured ones, some of them on free surfaces. That failed our check, as it did no better between like cases than predicting no change. Against 10 measured levels of dangling bonds at Si and SiC under SiO₂, HSE06 was 0.58 eV off on average (28% of the gap). That failed our check, as it did no better between like cases than predicting no change. On Si its +1/0 levels were on average 0.31 eV too low (28%), and its 0/−1 levels 0.13 eV too high (12%). On SiC those of a C adatom over a second-layer C, which may not be the measured centre, were 2.01 eV too high (62%). Against 46 measured levels of main-group defects in bulk crystals, placed in the middle of such stacks' channels, HSE06 gave a value for 43, and was 0.13 eV off on average (7% of the gap). That missed our marks, but beat predicting no change between like cases. Against 24 measured levels of transition metals placed likewise, HSE06 was 0.18 eV off on average (13% of the gap). That passed our check. Against 9 measured levels in insulators, which are less surely assigned, HSE06 gave a value for 7, and was 0.54 eV off on average (8% of the insulator's calculated gap), mostly too low. That missed our marks, but beat predicting no change between like cases. Against 36 measured valence offsets at insulators, HSE06 was 0.73 eV off on average (36% of their size), mostly too low. That missed our marks, but beat predicting no change between like cases. HSE06's isotropic hyperfine couplings were a median of 22% from 9 measured ones. That missed our marks, but beat predicting no change between like cases. For amorphous SiO₂ on amorphous InGaZnO₄, the HSE06 barrier for holes from amorphous InGaZnO₄ into amorphous SiO₂, as a mean over its interfaces, is 0.81 eV (51%) under one laboratory's measurement."], "members": [{"member": "H", "note": "In HSE06 these two charges are never the lowest together. In HSE06's charge +3 the passivant has left the vacancy's neighbours, and bonds only to O81. That charge's energies and levels are those of the open vacancy with the passivant beside it. In HSE06's charge +2 the passivant has left the vacancy's neighbours, and bonds only to O81. That charge's energies and levels are those of the open vacancy with the passivant beside it.", "HSE06": 1.75, "HISS": 2.16, "TASK": 0.7, "r²SCAN": 0.84}, {"member": "N", "note": "In HSE06 these two charges are never the lowest together. In HSE06's charge +5 the passivant has left the vacancy's neighbours, and bonds only to O201 and O75. The vacancy has itself moved or spread, so that charge's energies and levels include a rearrangement, which the bare defect's may lack. With the passivant: In HSE06's charge +4 every held start rebonded, so that the defect left the site at which it was made, or spread into the glass. A level to a charge that stayed includes that rearrangement, which needn't be undone when the carrier returns. With the passivant: In HSE06 these atoms have left their sites in the clean stack, by up to 3.7 Å: in charge +5, Zn58 and O201; in charge +3, O201. The energies and levels of such a charge include that rearrangement. With the passivant: In HSE06's charge +5 the stack has rebonded well beyond the defect, and an atom over 5 Å away has moved by over 1 Å. Its energy and levels include that rearrangement. With the passivant: In HSE06 the far atoms' potential fits the model of charge +5 and +4 poorly, so its correction is less sure.", "HSE06": 1.38, "HISS": 1.89, "TASK": 0.5, "r²SCAN": 0.52}], "agreement": {"margin": 0.05, "HISS against HSE06": {"on_each_member's_sign": {"agree": 2, "disagree": 0}, "on_each_pair's_order": {"agree": 1, "disagree": 0}, "mean_difference": 0.46, "mean_absolute_difference_as_percent_of_the_mean_size": 29.4, "mean_absolute_difference_in_changes_between_members_as_percent_of_their_mean_size": 27.0}, "TASK against HSE06": {"on_each_member's_sign": {"agree": 2, "disagree": 0}, "on_each_pair's_order": {"agree": 1, "disagree": 0}, "mean_difference": -0.965, "mean_absolute_difference_as_percent_of_the_mean_size": 61.7, "mean_absolute_difference_in_changes_between_members_as_percent_of_their_mean_size": 45.9}, "r²SCAN against HSE06": {"on_each_member's_sign": {"agree": 2, "disagree": 0}, "on_each_pair's_order": {"agree": 1, "disagree": 0}, "mean_difference": -0.885, "mean_absolute_difference_as_percent_of_the_mean_size": 56.5, "mean_absolute_difference_in_changes_between_members_as_percent_of_their_mean_size": 13.5}}}]}